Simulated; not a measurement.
{"formula": "K3TeCl", "space_group": "P2_1/m", "property": "band gap", "method": {"name": "HSE06, without phonons or spin–orbit coupling, but for the values that name the coupling", "program": "dft", "known_error": "In our tests on 150 semiconductors to which it gave 1 to 4 eV, HSE06 missed the measured gap by 0.3 eV on average, and was up to about 1 eV too narrow in ionic ones."}, "notes": ["The change that spin–orbit coupling makes to the gap is from HSE06 made self-consistent with it.", "In our tests on 16 gaps under 4 eV, HSE06 with the coupling was 0.2 eV narrower than measured on average, and it can be 1 eV narrower in an ionic crystal.", "Coordinates of k are in the reciprocal axes of the conventional cell."], "structure": {"cell": {"a": 8.885, "b": 4.814, "c": 9.162, "beta": 97.31}, "sites": [["K", "2e", 0.0945, 0.25, 0.3187], ["K", "2e", 0.3187, 0.25, 0.9633], ["K", "2e", 0.6215, 0.25, 0.384], ["Te", "2e", 0.6433, 0.25, 0.7724], ["Cl", "2e", 0.1398, 0.25, 0.6575]], "relaxed_in": "r²SCAN+rVV10", "starting_structure": "a calculated one from the Alexandria database"}, "values": {"band_gap_eV": 2.31, "gap_type": "direct", "valence_top_at": "Γ", "conduction_bottom_at": "Γ", "least_direct_gap_eV": 2.31, "band_gap_with_spin_orbit_eV": 2.24, "least_direct_gap_with_spin_orbit_eV": 2.24}, "ground_state": {"method": "r²SCAN+rVV10", "program": "dft", "energy_above_hull_meV_per_atom": 56, "band_gap_eV": 1.83, "band_gap_with_spin_orbit_eV": 1.77, "magnetic_order": "none"}, "notes_on_the_results": {"notes": ["The valence bands are as high at the zone-boundary point k = (0.5, 0, 0), to within 0.01 eV."]}, "run_times": {"this_property": ["HSE06 single point with band energies (10 atoms, 45 k-points, bands at 4 k-points): 17 s on 16 vCPUs (AMD EPYC).", "HSE06 single point with band energies (10 atoms, 12 k-points, bands at 2 k-points): 15 s on 16 vCPUs (AMD EPYC).", "HSE06+SOC single point with band energies (10 atoms, 12 k-points, bands at 2 k-points): 49 s on 16 vCPUs (AMD EPYC).", "Together these used 22 vCPU-minutes."]}}